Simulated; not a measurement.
{"formula": "YPS", "space_group": "Pnma", "property": "Bader charges", "method": {"name": "r²SCAN, with Bader's analysis of the density", "program": "our DFT code", "known_error": "In our tests on over 100 crystals, our DFT code's and VASP's mean charges of an element differed by 0.01 e in the median, and by about 0.3 e at most, in perchlorates, where our DFT code's match a calculation with all the electrons."}, "notes": ["A Bader charge is not an oxidation state: in a salt it's usually smaller, and in an alloy it also counts how the atoms share the space.", "Our own script averages the atoms' charges, and gives any maximum of the density on a bond between two like atoms of a non-metal or metalloid to those atoms."], "values": {"mean_charges_e": {"Y": 1.95, "P": -0.6, "S": -1.36}, "mean_basin_volumes_Å3": {"Y": 14.1, "P": 21.1, "S": 24.9}}, "structure": {"cell": {"a": 5.378, "b": 5.335, "c": 16.747}, "sites": [["Y", "4c", 0.0123, 0.25, 0.147], ["Y", "4c", 0.4854, 0.25, 0.8619], ["P", "8d", 0.2043, 0.5386, 0.9972], ["S", "4c", 0.0088, 0.25, 0.3162], ["S", "4c", 0.4867, 0.25, 0.6888]], "relaxed_in": "r²SCAN", "starting_structure": "a calculated one from the Materials Project"}, "ground_state": {"method": "r²SCAN", "program": "our DFT code", "energy_above_hull_meV_per_atom": 0, "magnetic_order": "none"}, "notes_on_the_results": {"notes": ["The remaining notes are on the crystal's structure and ground state.", "At its size, the gap in r²SCAN is typically 20 to 40% too narrow, by our tests, and can be under half the real one."]}, "run_times": {"this_property": ["Our DFT code, r²SCAN single point with Bader charges (24 atoms, 100 k-points): 13 s on 16 vCPUs (AMD EPYC)."]}}